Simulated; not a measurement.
{"property": "adsorption energy", "adsorbate": "Pd(acac)2", "adsorbate_name": "bis(acetylacetonato)palladium", "adsorbate_formula": "C10H14O4Pd", "surface": "bare Cu(111)", "series": ["Adsorption of compounds of Pd on bare Cu(111), changing the ligands", "Adsorption of the compounds M(acac)2 on bare Cu(111), changing the central atom M", "Adsorption of Pd(acac)2 on the metals, nitrides and oxides that meet in selective deposition, changing the surface"], "definition": "The energy of the slab with one adsorbate, less those of the relaxed clean slab and the free adsorbate, so that a negative one means binding. It has no zero-point, thermal or spin–orbit term.", "method": "Plane-wave PAW DFT, with a dipole correction and Gaussian smearing of 0.2 eV, extrapolated to none. r²SCAN+rVV10 relaxed the slabs at a cutoff of 570 eV with a shifted 2×2 mesh, and their energies are single points with a shifted 3×3 mesh. rev-vdW-DF2 and vdW-DF2 each relaxed the lowest structure and its references again, with no search of its own (so a looser form may be lower in it) and with the slab scaled to its own lattice, at 510 eV (570 for vdW-DF2). The free adsorbate is in a box, at Γ with 0.01 eV of smearing, relaxed from a conformer that the learned potential OrbMol chose. The DFT code's cutoffs are the middle of a smooth edge, and its single points have its search for lower electronic states. The slab's runs have no spin.", "slab": "The slab was cut from the bulk crystal, with 4 atomic layers. The lowest 2 are held at the bulk's places. Its pattern was then repeated in a wider cell. Its cell has 108 Cu, and one adsorbate on one side, which is 0.67 per nm².", "search": "The learned potential PET-MAD with D3 and another learned potential proposed poses from 240 starts and 64 further moves. DFT took a few steps in 9 trials, and went on to relax 4. The search was for the whole molecule, and didn't look for its reactions, whose products may lie much lower. Starts were put in contact, so a barrier may lie between the gas and a structure here.", "known_errors": "Against 16 measured energies of NH₃ and small organic molecules on Cu, Ag, Au and Pt, r²SCAN+rVV10 failed our check. It missed them by 0.22 eV on average (31% of their mean), always binding too strongly, and changes between like cases by 0.22 eV (42%). The other methods' errors in the energies were 11% in rev-vdW-DF2, 34% in vdW-DF2 and 55% in RPBE (4 cases). None of those adsorbates had Pd. Against the RPA on its own structures, on Cu, Ru, Mo and TiN, r²SCAN+rVV10 bound molecules more strongly by 0.42 eV on average (44%, in 38 cases), and atoms and radicals by 0.45 eV (12%, in 17). rev-vdW-DF2 did so by 21% and 13%. In 70 random cases, two searches that were at least as thorough as this one differed by over 0.05 eV in five (by up to 1.2 eV, or about 50%), and in a sixth only one of them found a minimum with the molecule whole. So a lower structure is missed in a few per cent or more. In 25 cases, 1.3 to 2 times the area moved the energy by 0.02 eV on average (1%), and 0.19 at most. On ten metallic faces two more held layers moved CO's and O's energies by 0.06 eV on average (2%), and by 0.13 at most.", "adsorption_energy_eV": {"r²SCAN+rVV10": -1.98, "rev-vdW-DF2": -1.47, "vdW-DF2": -1.13}, "agreement": "The 3 functionals agree on the sign. They span 0.85 eV, or 43% of r²SCAN+rVV10's value.", "log10_of_the_desorption_rate_per_s": {"about": "Only an estimate, which takes the binding energy for the barrier. Its prefactor of 1e16 per second is assumed, and could be off by two or three powers of ten. Each 0.1 eV of error in the energy is about another, and r²SCAN+rVV10 mostly binds too strongly, so the true rate is probably higher, and may lie outside the range. A reaction may come first.", "150 °C": {"r²SCAN+rVV10": -8, "range_over_the_functionals": [-8, 3]}, "300 °C": {"r²SCAN+rVV10": -1, "range_over_the_functionals": [-1, 6]}}, "in_r²SCAN+rVV10": {"geometry": {"about": "A bond here is a distance within 0.4 Å of the sum of two covalent radii, or 0.3 Å with H.", "binding": "Its Pd is bonded to 2 Cu of the surface.", "bonds_to_the_surface": {"adsorbate Pd (which had bonds to 4 O) to surface Cu": {"ang": [2.96, 3.0], "bond_index_ICOBI": [0.05, 0.05]}}, "height_of_its_lowest_Pd_over_the_outermost_Cu_ang": 2.72, "its_most_changed_bonds_free_and_adsorbed_ang": {"Pd–O": [[1.982, 1.994], [1.982, 1.994], [1.982, 1.993], [1.982, 1.993]]}, "largest_move_in_the_slab_but_for_H_ang": {"Cu": 0.05}, "shortest_distance_to_its_periodic_images_ang": 4.12}, "parts_of_the_energy_eV": {"straining_the_slab": 0.03, "straining_the_adsorbate": 0.14, "between_its_periodic_images_without_the_slab": -0.01, "joining_the_two_in_those_shapes": -2.14}, "rVV10's_term_within_the_whole_eV": -1.13, "bader_charges_e": {"net_on_the_adsorbate's_atoms": -0.05, "at_its_closest_bonds_before_and_after": {"adsorbate Pd (which had bonds to 4 O)": [0.98, 0.95], "surface Cu": [-0.03, 0.01]}}, "dipole_of_the_free_adsorbate_debye": 0.01, "work_function_clean_and_covered_eV": [4.94, 3.79], "d_band_centre_of_the_clean_site_from_the_fermi_level_eV": {"Cu": -2.6}, "other_relaxed_structures": [{"binding": "Its Pd is bonded to 1 Cu of the surface.", "closest_bonds": ["adsorbate Pd (which had bonds to 4 O) to surface Cu, 2.77 Å"], "energy_from_the_same_zero_eV": -1.93}, {"binding": "Its Pd is bonded to 2 Cu of the surface; 2 of its C are each bonded to 1 Cu of the surface; 2 of its O are each bonded to 1 Cu of the surface.", "closest_bonds": ["adsorbate Pd (which had bonds to 4 O) to surface Cu, 2.50 Å", "adsorbate Pd (which had bonds to 4 O) to surface Cu, 2.51 Å"], "energy_from_the_same_zero_eV": -1.78}], "structure": {"about": "In Å, from the slab's nearest atom, with z along the outward normal.", "cell_ang": [[13.081, 0.0, 0.0], [-6.541, 11.329, 0.0], [0.0, 0.0, 30.0]], "adsorbate": ["Pd -2.17 0.03 2.71", "C -1.86 -4.18 3.25", "C -1.45 -2.76 2.98", "O -2.42 -1.94 2.86", "C -0.08 -2.44 2.95", "C 0.46 -1.14 2.96", "C 1.93 -0.98 3.21", "O -0.18 -0.05 2.83", "H -2.07 -4.28 4.31", "H -2.78 -4.41 2.70", "H -1.08 -4.88 2.96", "H 0.61 -3.26 3.07", "H 2.50 -1.86 2.91", "H 2.08 -0.82 4.29", "H 2.30 -0.09 2.69", "C -6.27 1.04 3.22", "C -4.80 1.20 2.97", "O -4.16 0.11 2.84", "C -4.25 2.49 2.96", "C -2.88 2.82 2.99", "C -2.47 4.24 3.26", "O -1.91 2.00 2.87", "H -6.83 1.93 2.93", "H -6.64 0.17 2.68", "H -6.42 0.86 4.29", "H -4.94 3.32 3.07", "H -3.25 4.94 2.96", "H -1.55 4.46 2.73", "H -2.29 4.35 4.33"], "nearest_atoms_of_the_slab": ["Cu 0.00 0.00 0.00", "Cu -4.38 -0.02 0.00", "Cu -2.20 -3.80 -0.04", "Cu -6.57 1.25 -0.04", "Cu 0.00 -2.54 0.04", "Cu -4.38 2.52 0.04", "Cu -2.18 3.78 -0.04", "Cu -2.20 -1.27 0.01", "Cu -2.18 1.24 0.01", "Cu 2.18 -1.27 -0.04", "Cu 2.18 1.26 -0.02", "Cu -6.56 -1.27 -0.02", "Cu -0.01 -5.06 -0.02", "Cu -4.37 5.04 -0.02", "Cu -0.01 5.03 -0.01", "Cu -4.37 -5.05 -0.02", "Cu -2.19 6.29 -0.01", "Cu -2.19 -6.31 -0.02", "Cu 4.35 -0.01 -0.02", "Cu -6.56 3.77 -0.01", "Cu 2.18 -3.79 -0.01", "Cu 0.00 2.52 -0.01", "Cu 4.35 -2.53 -0.01", "Cu -4.38 -2.54 -0.01", "Cu -8.73 2.51 -0.01"]}}, "as_the_other_functionals_relaxed_it": {"rev-vdW-DF2": {"lattice_longer_by_percent": 1.3, "bond_from_its_Pd_to_Cu_ang": 3.06}, "vdW-DF2": {"lattice_longer_by_percent": 5.4, "binding": "Its Pd is near enough to the surface's Cu for a long or partial bond.", "distance_from_its_Pd_to_Cu_ang": 3.2}}, "orbital_levels_from_the_vacuum_eV": {"about": "An empty level within 1.2 eV of the vacuum is left out.", "r²SCAN+rVV10": {"free_adsorbate": {"highest_filled": -5.15, "lowest_empty": -2.13}}}, "runs_below": "They are those on the slab with its adsorbate, and any that ran out of memory. The references' had like inputs, and are left out with their warnings. The first steps were stopped after six on purpose, which the DFT code can call a failure.", "run_times": ["relaxations with a learned potential, and not DFT (137 atoms): 54 s on one shared H100.", "search for poses with the learned potential PET-MAD-S 1.6.0 and D3 (137 atoms): 2,637 s on 16 vCPUs (AMD EPYC).", "r²SCAN+rVV10 first steps from several poses in the DFT code, 3 runs (137 atoms): 734 to 3,923 s each on 8 vCPUs (AMD EPYC).", "r²SCAN+rVV10 relaxation, 4 runs (137 atoms): 263 to 2,279 s each on 8 vCPUs (AMD EPYC).", "r²SCAN+rVV10 single point, 3 runs (137 atoms): 592 to 1,394 s each on 16 vCPUs (AMD EPYC, Intel Xeon).", "run in the DFT code that needed more memory, 4 runs: 34 to 245 s each on 8 vCPUs (AMD EPYC).", "rev-vdW-DF2 relaxation (137 atoms): 998 s on 8 vCPUs (AMD EPYC).", "rev-vdW-DF2 single point (137 atoms): 90 s on 32 vCPUs (Intel Xeon).", "vdW-DF2 relaxation (137 atoms): 644 s on 16 vCPUs (AMD EPYC).", "vdW-DF2 single point (137 atoms): 164 s on 32 vCPUs (AMD EPYC)."]}